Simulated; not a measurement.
{"formula": "LaAu3(CN)6·3H2O", "space_group": "P6_3/mcm", "property": "effective masses", "method": {"name": "r²SCAN+rVV10 without spin–orbit coupling or phonons, as the bare bands' conductivity masses, averaged over each edge's carriers at 300 K", "program": "The DFT code and BoltzTraP2 26.3.1", "known_error": "In our tests against HSE06 with spin–orbit coupling, r²SCAN's mean masses were 8% off for the electrons of 12 semiconductors and 13% off for the holes of nine, which were mostly too light."}, "notes": ["A carrier's mass is the harmonic mean over directions.", "The distance to the next band is the least at one k-point, among the states within 0.1 eV of the edge.", "Spin–orbit coupling on its heavy atoms can change the masses markedly.", "The remaining notes are on the crystal's structure and ground state.", "In our tests on compounds of Rh, Ir, Pd, Pt or Au with oxygen or a halogen, the gap in r²SCAN+rVV10 was typically 30 to 50% narrower than HSE06's, which may itself be too wide.", "With spin–orbit coupling a gap in r²SCAN+rVV10 is usually too narrow, so it needn't be nearer the real one than the gap without."], "caution": "The crystal's structure or ground state is in some doubt; see the notes after the results.", "values": {"electron_mass_mₑ": 0.29, "electron_masses_by_direction_mₑ": {"in the ab plane": 0.19, "along c": 12}, "electron_density_of_states_mass_mₑ": 0.58, "effective_density_of_conduction_states_at_300_K_per_cm3": 1.1e+19, "conduction_bottom_at": "Γ", "distance_to_the_next_conduction_band_eV": 0.0, "hole_mass_mₑ": 1.1, "hole_masses_by_direction_mₑ": {"in the ab plane": 0.74, "along c": 39}, "hole_density_of_states_mass_mₑ": 2.6, "effective_density_of_valence_states_at_300_K_per_cm3": 1.1e+20, "valence_top_at": "Γ", "distance_to_the_next_valence_band_eV": 0.0}, "structure": {"cell": {"a": 6.427, "c": 19.101}, "sites": [["La", "2a", 0, 0, 0.25], ["Au", "6f", 0.5, 0, 0], ["C", "12k", 0.3629, 0, 0.0927], ["O", "6g", 0.6132, 0, 0.25], ["N", "12k", 0.2809, 0, 0.1469], ["H", "12k", 0.4774, 0, 0.7092]], "relaxed_in": "r²SCAN+rVV10", "starting_structure": "a measured one from the Crystallography Open Database"}, "ground_state": {"method": "r²SCAN+rVV10", "program": "dft", "energy_above_hull_meV_per_atom": 268, "magnetic_order": "none"}, "notes_on_the_results": {"notes": ["Two bands meet at the valence top, to within 5 meV.", "The remaining notes are on the crystal's structure and ground state.", "Its volume ends 5% smaller than in the measured structure from which it began.", "The ground state's band edges weren't searched for again with spin–orbit coupling, so its gap with that may be too wide."]}, "run_times": {"this_property": ["r²SCAN+rVV10 single point with band energies, 7 runs (50 atoms, 32 k-points): from 9 s (bands at 16 k-points) to 1.9 min (bands at 320 k-points) on 16 vCPUs, summing to 4.5 min.", "BoltzTraP2, band interpolation and Boltzmann transport (50 atoms, 6 bands, 122 irreducible k-points): 10 s on 4 vCPUs (AMD EPYC).", "Together these used 73 vCPU-minutes."]}}